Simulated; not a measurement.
{"formula": "Sr11InSb9", "space_group": "Iba2", "property": "effective masses", "method": {"name": "r²SCAN+rVV10 without spin–orbit coupling or phonons, as the bare bands' conductivity masses, averaged over each edge's carriers at 300 K", "program": "The DFT code and BoltzTraP2 26.3.1", "known_error": "In our tests against HSE06 with spin–orbit coupling, r²SCAN's mean masses were 8% off for the electrons of 12 semiconductors and 13% off for the holes of nine, which were mostly too light."}, "notes": ["A carrier's mass is the harmonic mean over directions.", "The distance to the next band is the least at one k-point, among the states within 0.1 eV of the edge.", "Spin–orbit coupling on its heavy atoms can change the masses markedly.", "Coordinates of k are in the reciprocal axes of the conventional cell.", "The remaining notes are on the crystal's structure and ground state.", "Without spin–orbit coupling, a narrow gap in r²SCAN+rVV10 of a compound of Sb, Te, Hg or Tl can be too wide as well as too narrow."], "values": {"electron_mass_mₑ": 1.6, "electron_masses_by_direction_mₑ": {"along b": 0.96, "along c": 1.7, "along a": 5.0}, "electron_density_of_states_mass_mₑ": 3.2, "effective_density_of_conduction_states_at_300_K_per_cm3": 1.4e+20, "conduction_bottom_at": "zone-boundary point k = (0.5, 0.5, 0)", "distance_to_the_next_conduction_band_eV": 0.0, "hole_mass_mₑ": 0.42, "hole_masses_by_direction_mₑ": {"along a": 0.26, "along c": 0.44, "along b": 0.97}, "hole_density_of_states_mass_mₑ": 0.52, "effective_density_of_valence_states_at_300_K_per_cm3": 9.4e+18, "valence_top_at": "Γ", "distance_to_the_next_valence_band_eV": 0.12}, "structure": {"cell": {"a": 12.423, "b": 13.13, "c": 17.573}, "sites": [["Sr", "4a", 0, 0, 0], ["Sr", "8c", 0.0734, 0.2777, 0.0219], ["Sr", "8c", 0.0902, 0.2727, 0.3381], ["Sr", "8c", 0.1589, 0.1739, 0.6797], ["Sr", "8c", 0.1835, 0.4464, 0.5514], ["Sr", "8c", 0.1855, 0.442, 0.8098], ["In", "4a", 0, 0, 0.2862], ["Sb", "4b", 0, 0.5, 0.4286], ["Sb", "8c", 0.0339, 0.396, 0.1828], ["Sb", "8c", 0.1291, 0.1164, 0.1767], ["Sb", "8c", 0.1464, 0.1385, 0.8684], ["Sb", "8c", 0.1766, 0.1782, 0.4974]], "relaxed_in": "r²SCAN+rVV10", "starting_structure": "a measured one from the Crystallography Open Database"}, "ground_state": {"method": "r²SCAN+rVV10", "program": "dft", "energy_above_hull_meV_per_atom": 0, "magnetic_order": "none"}, "run_times": {"this_property": ["r²SCAN+rVV10 single point with band energies, 7 runs (42 atoms, 2×2×2 k-mesh): from 20 s (bands at 1 k-point) to 14 min (bands at 320 k-points) on 16 vCPUs (AMD EPYC), summing to 44 min.", "BoltzTraP2, band interpolation and Boltzmann transport (42 atoms, 9 bands, 538 irreducible k-points): 6 s on 4 vCPUs (Intel Xeon).", "Together these used 12 vCPU-hours."]}}